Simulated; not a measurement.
{"formula": "Y3Zr2Sb3", "space_group": "P6_3/mcm", "property": "orbital make-up of the electronic states", "method": {"name": "r²SCAN+rVV10, with Löwdin's projections of the states", "program": "our DFT code", "known_error": "In our tests on 61 crystals, our DFT code and VASP agreed within 0.05 eV on a centre and 1 point on a share nine times in ten, but another choice of orbitals often changes a share by 10 to 60% of itself, and typically moves a centre by 0.1 eV, or by 0.3 for an early metal's d and 0.7 for a metal's p."}, "notes": ["Our DFT code projects the states on free atoms' orbitals, made orthogonal by Löwdin's method, and our own script averages over energy, so counts and shares are approximate.", "A shell's centre is the mean energy of the middle 80% of its filled states, over all its element's atoms, and its marks are the means around their 10% and 90% points. Its count includes its share of the bonds, so a formally empty shell has one too.", "Energies are from the Fermi level, and states are counted down to −17 eV. A shell may have gaps between its marks, so its centre is a mean and needn't be a level. Weight in a distant band can pull a mark far out, and the centre too.", "Densities of states are of both spins, and are converged to about 5%, except beside narrow peaks and in dips. Those at the Fermi level are averaged over about 0.1 eV, so beside a steep edge they take in its tail.", "The rest of the states lies in shells that aren't named, such as most elements' outer s, or in no orbital, as between the atoms. Most metals' empty p shells aren't projected on, so their neighbours' counts and shares take in part of that weight.", "The d shell of Y is wide enough to take in part of the neighbours' states, so its weight in the filled states and at the Fermi level can be too high.", "These states are calculated without spin–orbit coupling, which would split Sb 5p."], "values": {"filled_shells": {"Y 4d": {"electrons_per_atom": 2.2, "centre_eV": -1.9, "lower_mark_eV": null, "upper_mark_eV": -0.3}, "Zr 4d": {"electrons_per_atom": 3.2, "centre_eV": -1.77, "lower_mark_eV": -5.3, "upper_mark_eV": -0.3}, "Sb 5s": {"electrons_per_atom": 1.5, "centre_eV": -10.07, "lower_mark_eV": -10.8, "upper_mark_eV": -8.3}, "Sb 5p": {"electrons_per_atom": 3.7, "centre_eV": -3.39, "lower_mark_eV": -4.9, "upper_mark_eV": -1.9}}, "states_at_the_fermi_level_per_eV_per_atom": 0.52, "mean_states_per_eV_per_atom_in_ranges_from_the_fermi_level": {"−1.5 to 0 eV": 0.67, "−0.3 to 0 eV": 0.52, "0 to 0.3 eV": 0.43, "0 to 1.5 eV": 0.63}, "shares_at_the_fermi_level_percent": {"Zr 4d": 47, "Y 4d": 38, "Sb 5p": 6, "Sb 5s": 1, "the rest": 9}, "states_at_the_fermi_level_per_eV_per_atom_of_its_element": {"Y 4d": 0.52, "Zr 4d": 0.97, "Sb 5s": 0.009, "Sb 5p": 0.085}}, "structure": {"cell": {"a": 8.786, "c": 5.985}, "sites": [["Y", "6g", 0.2518, 0, 0.25], ["Zr", "4d", "1/3", "2/3", 0], ["Sb", "6g", 0.6082, 0, 0.25]], "relaxed_in": "r²SCAN+rVV10", "starting_structure": "a calculated one from the Alexandria database"}, "ground_state": {"method": "r²SCAN+rVV10", "program": "our DFT code", "energy_above_hull_meV_per_atom": 31, "magnetic_order": "none"}, "notes_on_the_results": {"notes": ["Part of Y 4d lies far down, among the s bands, which pull its lower mark down to −6.6 eV, so that isn't given as a value.", "Within 1.5 eV of the Fermi level the density of states, per eV and atom and averaged over about 0.1 eV, is highest (1.02) at −0.85 eV. It stays above half of that from −1.13 to −0.18 eV. Within 1.5 eV of the Fermi level it is lowest (0.064) at the lower end of that range."]}, "run_times": {"this_property": ["Our DFT code, r²SCAN+rVV10 single point with density of states (16 atoms, 150 k-points, 891-point k-mesh for the density of states): 19 s on 16 vCPUs (AMD EPYC)."]}}